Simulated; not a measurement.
{"material": "amorphous SiO₂/largely crystalline HfO₂ with an oxide layer of 50% Ga and 50% Tc", "family": "dipole layers between amorphous silica and largely crystalline hafnia", "design": {"dopant": "Ga", "codopant": "Tc", "share": 50}, "added_cations_1e14_per_cm2": {"Ga": 3.63, "Tc": 3.63}, "method": "Learned potentials made this structure. NEP89 quenched the two films, and PET-MAD relaxed them, and then, with every mass set to 25 u, melted the middle of the stack at 5000 K, held it at 3200 K for 4.5 ps, cooled it to 1400 K in 9 ps and then to 100 K, and relaxed it. r²SCAN at 500 eV (PAW, Γ point, dipole correction) then relaxed it for up to 12 steps, towards 0.12 eV/Å. Atoms tagged 0 stayed where the potentials put them, and those tagged 2 moved as one body. The undoped stacks' and crystalline oxides' values were calculated beforehand in the DFT code, with the same PAW files. A threshold shift is the vacuum step of a blank, which is the same stack with a layer of HfO₂, less this stack's. In trials with Tc alone, no chain of bonds joined the silica to the hafnia in 8 of 11 cells. The shift of such a cell is that of two separate faces with the oxide between them, and not of a bonded gate stack.", "check_against_measurements": "This method missed its check: for six elements, differences between mean shifts were 0.32 V off, where 0.25 was allowed and predicting no change gives 0.44. That supports a large change's direction, and not its size. The other quantities are unchecked. No measured shift was compared for Ga. No measured shift was compared for Tc.", "limits": "There is no silicon channel, gate metal or fixed charge, and the layer was put at the interface by hand. The potentials have no explicit long-range electrostatics. PET-MAD's energies favour large dipoles more than r²SCAN's do, so it probably exaggerates differences between layers. The slab's free faces can set its gap. The melt's height is fixed by an assumed volume for each oxide, which the added thickness mostly repeats.", "note": "This is one small glass. Its step scatters from glass to glass by 0.6 to 1.2 V, depending on the layer, so only the mean of many is a prediction. A state's shares are as the DFT code divides it among the atoms, and another division would give other shares.", "zero_of_the_shifts": "The blank only adds HfO₂ to HfO₂, which should shift nothing, yet its vacuum step lies 0.26 ± 0.05 V from that of the stack with no layer, for an unknown cause. So the zero of these shifts is unsure by about that much, and those from the blank were mostly more negative than the measured ones. This layer's mean shift is negative from the blank and positive from the stack with no layer, so the calculation doesn't show which way it moves a threshold.", "threshold_shift_of_all_cells_V": {"mean": -0.066, "standard_error": 0.079, "cells": 108, "mean_from_the_stack_with_no_layer": 0.228}, "left_out_of_the_mean_because": "the gap was under 0.2 eV", "r2SCAN": {"vacuum_step_hafnia_less_silica_eV": -0.047, "slab_gap_eV": 0.191, "highest_filled_state_shares": {"O": 0.95, "Si": 0.0, "Hf": 0.05, "Ga": 0.0, "Tc": 0.0}, "lowest_empty_state_shares": {"O": 0.49, "Si": 0.02, "Hf": 0.0, "Ga": 0.0, "Tc": 0.5}, "threshold_shift_V": -1.537, "largest_force_left_eV_per_angstrom": 2.534, "dopants": {"Ga": {"effective_coordination_number": 3.9, "oxygen_bond_angstrom": 1.863, "share_of_its_oxygens_on_Si": 0.29, "share_of_its_oxygens_on_Hf": 0.64}, "Tc": {"effective_coordination_number": 3.9, "oxygen_bond_angstrom": 1.733, "share_of_its_oxygens_on_Si": 0.29, "share_of_its_oxygens_on_Hf": 0.24}}, "Si_O_Si_bridges": 43, "oxygens_on_one_Si": 10, "O_O_bonds": 0}, "structure_from_the_learned_potentials": {"cell_angstrom": [10.5, 10.5, 31.0], "elements": "O O Si O O O O Si O O O Si O O O Si O Si Si O O O O O O O Si O Si Si O O O Si O O Si O Si O Si O O O O Si O O Si O Si O O O O Si O O Si O O Si Si O O Si Si O Si Si O O O Hf O Hf O Hf Hf Hf Hf Hf O O O O O Hf O O O O O O O Hf O Hf O Hf O Hf O O Hf O Hf O Hf O O O Hf O O O O Hf O O O O O Hf O Hf Hf O O O Hf O Hf O O O O Hf O Hf O O O O O O O O O O O Ga O O O Tc O Tc Ga O O O O Tc O Ga O Ga Tc O O O", "tags": "0111011001111001111101001101100101010000011001100000110001111011000011011112221212222212111212112221222111221211112221221212112112111111222221211111111111111111111111111111", "positions_angstrom": [[8.967, 6.445, 8.487], [1.409, 1.609, 12.476], [2.388, 2.695, 11.833], [5.038, 6.921, 9.917], [9.405, 0.626, 8.373], [8.298, 7.083, 16.573], [9.356, 4.828, 10.631], [9.169, 3.607, 6.618], [5.308, 5.463, 5.659], [6.482, 2.404, 11.66], [0.342, 9.55, 16.315], [7.748, 5.69, 15.939], [6.372, 5.272, 16.699], [7.286, 8.563, 8.251], [1.901, 3.538, 7.9], [10.357, 1.193, 12.343], [10.225, 0.296, 11.026], [2.053, 4.365, 9.27], [9.186, 10.463, 9.827], [3.051, 9.936, 10.323], [4.008, 9.13, 7.74], [3.621, 4.745, 9.485], [6.119, 5.39, 8.092], [0.86, 5.498, 9.16], [7.222, 6.123, 14.464], [9.572, 2.557, 12.062], [3.455, 10.267, 8.735], [4.044, 8.29, 18.032], [5.747, 6.02, 13.804], [6.698, 5.622, 6.54], [3.082, 10.198, 5.578], [9.51, 8.878, 9.597], [2.336, 0.606, 7.911], [7.489, 8.493, 16.528], [7.866, 4.524, 6.193], [7.779, 0.351, 12.861], [9.377, 0.523, 6.746], [7.292, 7.122, 6.184], [1.704, 3.716, 6.297], [3.676, 7.601, 5.444], [1.979, 0.696, 6.316], [3.731, 1.918, 11.506], [7.936, 4.321, 12.757], [3.804, 6.419, 7.624], [4.608, 0.813, 9.258], [6.489, 3.938, 12.133], [5.466, 10.498, 11.653], [8.884, 2.026, 6.294], [8.414, 7.812, 9.161], [9.402, 3.874, 8.203], [4.685, 5.792, 8.815], [0.396, 0.261, 6.169], [1.707, 3.436, 10.57], [3.88, 5.821, 17.312], [2.661, 4.949, 5.734], [9.754, 5.168, 9.108], [0.123, 4.007, 5.936], [10.487, 4.859, 13.016], [6.886, 0.812, 11.647], [6.338, 4.944, 10.853], [7.601, 7.328, 10.506], [7.172, 8.71, 6.617], [9.342, 4.141, 12.07], [2.61, 3.843, 13.023], [8.358, 9.813, 6.248], [4.127, 9.036, 6.123], [3.829, 6.07, 6.041], [2.122, 2.226, 5.74], [6.236, 6.59, 10.963], [4.216, 0.534, 10.814], [5.762, 9.239, 5.951], [7.705, 0.423, 10.291], [7.297, 1.963, 21.744], [7.482, 8.68, 20.143], [2.869, 8.024, 15.804], [3.847, 9.533, 24.021], [0.346, 5.652, 25.501], [2.094, 1.696, 25.125], [3.64, 8.556, 20.119], [7.343, 4.289, 24.031], [5.646, 6.175, 21.448], [2.096, 6.949, 25.129], [9.086, 5.699, 23.55], [7.348, 8.097, 25.556], [9.083, 0.448, 23.538], [0.345, 8.094, 25.552], [1.942, 9.79, 19.944], [0.345, 4.286, 24.027], [7.406, 9.795, 21.899], [0.772, 8.388, 13.844], [5.628, 7.956, 20.074], [5.598, 8.418, 23.74], [5.876, 8.169, 16.251], [2.094, 5.698, 23.546], [9.374, 9.991, 19.814], [0.354, 8.504, 20.329], [7.343, 2.844, 25.554], [7.345, 9.535, 24.021], [9.092, 3.172, 23.738], [9.083, 5.985, 21.418], [9.094, 8.419, 23.737], [0.344, 9.534, 24.023], [7.34, 0.402, 25.496], [0.356, 4.514, 21.908], [5.38, 4.319, 18.036], [0.294, 9.766, 21.928], [9.091, 1.698, 25.124], [5.593, 3.172, 23.74], [2.071, 0.659, 21.423], [5.596, 5.701, 23.548], [3.898, 4.612, 21.868], [9.159, 4.58, 19.965], [7.406, 3.373, 20.221], [3.985, 2.802, 17.665], [3.847, 0.399, 25.494], [2.097, 3.169, 23.735], [0.345, 2.842, 25.547], [8.994, 0.741, 21.443], [5.592, 0.449, 23.536], [3.846, 8.093, 25.552], [7.314, 4.633, 21.865], [2.095, 8.419, 23.737], [7.403, 7.152, 21.658], [5.597, 6.948, 25.134], [9.007, 1.328, 17.083], [0.358, 3.268, 20.323], [5.593, 1.695, 25.124], [2.086, 2.071, 19.915], [3.77, 1.786, 21.847], [0.337, 0.401, 25.494], [5.574, 0.876, 21.331], [6.93, 0.319, 19.739], [2.106, 5.919, 21.404], [8.797, 4.48, 16.061], [9.135, 7.447, 19.893], [0.297, 1.799, 21.707], [7.342, 5.652, 25.512], [9.094, 6.949, 25.133], [3.842, 2.841, 25.554], [3.845, 4.285, 24.028], [2.092, 0.446, 23.541], [2.292, 0.023, 14.634], [3.845, 5.651, 25.503], [0.351, 7.04, 21.746], [2.103, 4.49, 19.984], [8.002, 9.445, 15.358], [4.6, 6.446, 14.834], [1.781, 5.632, 15.114], [9.078, 2.119, 19.857], [7.655, 9.154, 17.996], [5.812, 6.972, 12.472], [8.108, 2.837, 16.57], [2.668, 0.372, 17.288], [5.315, 2.715, 20.08], [5.321, 0.517, 16.92], [4.221, 7.366, 16.53], [3.904, 9.783, 21.802], [4.068, 1.033, 17.904], [7.859, 0.573, 14.655], [7.03, 3.164, 18.123], [0.848, 3.052, 15.138], [5.457, 4.478, 13.266], [5.942, 5.189, 19.701], [0.768, 9.82, 14.712], [1.992, 7.312, 19.839], [8.335, 0.45, 18.469], [10.079, 0.531, 13.847], [3.536, 3.219, 20.645], [1.285, 4.349, 14.191], [7.246, 2.156, 15.111], [3.802, 7.091, 21.569], [4.34, 0.235, 19.476]]}, "structure_after_r2SCAN": {"cell_angstrom": [10.5, 10.5, 31.0], "elements": "O O Si O O O O Si O O O Si O O O Si O Si Si O O O O O O O Si O Si Si O O O Si O O Si O Si O Si O O O O Si O O Si O Si O O O O Si O O Si O O Si Si O O Si Si O Si Si O O O Hf O Hf O Hf Hf Hf Hf Hf O O O O O Hf O O O O O O O Hf O Hf O Hf O Hf O O Hf O Hf O Hf O O O Hf O O O O Hf O O O O O Hf O Hf Hf O O O Hf O Hf O O O O Hf O Hf O O O O O O O O O O O Ga O O O Tc O Tc Ga O O O O Tc O Ga O Ga Tc O O O", "tags": "0111011001111001111101001101100101010000011001100000110001111011000011011112221212222212111212112221222111221211112221221212112112111111222221211111111111111111111111111111", "positions_angstrom": [[8.967, 6.445, 8.487], [1.581, 1.545, 12.48], [2.45, 2.731, 11.851], [5.058, 6.875, 9.953], [9.405, 0.626, 8.373], [8.952, 7.149, 16.452], [9.376, 4.775, 10.618], [9.169, 3.607, 6.618], [5.308, 5.463, 5.659], [6.519, 2.398, 11.798], [0.698, 9.502, 16.449], [8.415, 5.824, 15.663], [7.165, 5.139, 16.434], [7.286, 8.563, 8.251], [1.901, 3.538, 7.9], [10.538, 1.13, 12.322], [10.356, 0.314, 10.954], [2.051, 4.366, 9.274], [9.225, 10.475, 9.846], [3.053, 9.977, 10.336], [4.008, 9.13, 7.74], [3.618, 4.747, 9.477], [6.119, 5.39, 8.092], [0.86, 5.498, 9.16], [7.711, 6.333, 14.275], [9.754, 2.516, 12.098], [3.455, 10.267, 8.735], [4.842, 8.679, 18.005], [6.142, 6.144, 13.865], [6.698, 5.622, 6.54], [3.082, 10.198, 5.578], [9.504, 8.882, 9.604], [2.336, 0.606, 7.911], [8.168, 8.581, 16.572], [7.866, 4.524, 6.193], [7.649, 0.29, 13.051], [9.377, 0.523, 6.746], [7.292, 7.122, 6.184], [1.704, 3.716, 6.297], [3.676, 7.601, 5.444], [1.979, 0.696, 6.316], [3.817, 2.019, 11.46], [8.078, 4.246, 12.791], [3.804, 6.419, 7.624], [4.608, 0.813, 9.258], [6.592, 3.938, 12.246], [5.466, 10.515, 11.646], [8.884, 2.026, 6.294], [8.414, 7.812, 9.161], [9.402, 3.874, 8.203], [4.685, 5.792, 8.815], [0.396, 0.261, 6.169], [1.726, 3.465, 10.606], [4.855, 6.036, 17.596], [2.661, 4.949, 5.734], [9.754, 5.168, 9.108], [0.123, 4.007, 5.936], [10.587, 4.899, 12.954], [6.9, 0.798, 11.772], [6.382, 4.913, 10.945], [7.622, 7.302, 10.49], [7.172, 8.71, 6.617], [9.445, 4.083, 12.049], [2.557, 3.869, 13.091], [8.358, 9.813, 6.248], [4.127, 9.036, 6.123], [3.829, 6.07, 6.041], [2.122, 2.226, 5.74], [6.278, 6.559, 10.986], [4.228, 0.574, 10.816], [5.762, 9.239, 5.951], [7.792, 0.435, 10.44], [8.362, 2.431, 21.623], [8.473, 9.075, 20.169], [3.326, 7.91, 16.131], [4.922, 10.049, 23.983], [1.421, 6.168, 25.462], [3.169, 2.212, 25.086], [4.677, 9.0, 20.106], [8.418, 4.805, 23.993], [6.676, 6.591, 21.378], [3.171, 7.464, 25.091], [10.16, 6.215, 23.511], [8.422, 8.613, 25.517], [10.158, 0.964, 23.499], [1.42, 8.61, 25.513], [2.988, 10.262, 19.942], [1.42, 4.802, 23.988], [8.457, 10.312, 21.843], [0.164, 7.924, 14.232], [6.63, 8.327, 20.007], [6.673, 8.934, 23.702], [6.594, 8.222, 16.298], [3.169, 6.214, 23.507], [10.317, 10.434, 19.732], [1.384, 8.979, 20.286], [8.418, 3.36, 25.515], [8.42, 10.051, 23.983], [10.167, 3.688, 23.699], [10.14, 6.48, 21.407], [10.169, 8.934, 23.699], [1.419, 10.05, 23.984], [8.414, 0.918, 25.457], [1.419, 5.04, 21.872], [6.379, 4.481, 18.115], [1.307, 10.286, 21.857], [10.166, 2.214, 25.085], [6.668, 3.688, 23.701], [3.131, 1.153, 21.388], [6.671, 6.217, 23.509], [5.004, 5.095, 21.814], [10.244, 5.083, 19.932], [8.56, 3.886, 20.169], [5.122, 2.918, 17.451], [4.922, 0.915, 25.456], [3.172, 3.685, 23.696], [1.42, 3.358, 25.508], [10.104, 1.216, 21.402], [6.667, 0.965, 23.497], [4.92, 8.609, 25.513], [8.388, 5.114, 21.826], [3.17, 8.935, 23.699], [8.418, 7.621, 21.655], [6.672, 7.464, 25.095], [9.776, 1.538, 16.939], [1.428, 3.74, 20.328], [6.668, 2.211, 25.086], [3.103, 2.549, 19.905], [4.859, 2.271, 21.782], [1.412, 0.917, 25.456], [6.657, 1.358, 21.284], [7.793, 0.668, 19.612], [3.148, 6.416, 21.38], [9.596, 4.662, 15.569], [10.165, 7.904, 19.886], [1.374, 2.309, 21.727], [8.417, 6.168, 25.473], [10.169, 7.465, 25.095], [4.917, 3.357, 25.515], [4.92, 4.801, 23.99], [3.167, 0.962, 23.503], [2.179, -0.752, 14.132], [4.92, 6.167, 25.465], [1.4, 7.564, 21.728], [3.185, 4.967, 19.979], [8.682, 9.586, 15.394], [5.12, 6.636, 14.987], [1.889, 5.542, 15.227], [10.196, 2.6, 19.848], [8.52, 9.316, 17.976], [5.948, 7.014, 12.491], [8.898, 3.067, 16.442], [3.49, 0.679, 16.85], [6.316, 3.204, 19.921], [6.191, 0.532, 16.398], [4.856, 7.527, 16.694], [5.04, 10.307, 21.678], [4.99, 1.14, 17.427], [8.128, 0.684, 14.732], [8.175, 3.538, 18.122], [1.037, 2.942, 15.112], [5.71, 4.584, 13.45], [7.09, 5.614, 19.602], [0.586, 9.49, 14.761], [3.014, 7.777, 19.814], [9.187, 0.66, 18.355], [10.188, 0.414, 13.744], [4.573, 3.698, 20.607], [1.23, 4.368, 14.268], [7.849, 2.375, 15.123], [4.838, 7.573, 21.565], [5.277, 0.621, 19.063]]}, "run_times": ["melt and quench of 2 cells with the learned potential PET-MAD, 64 runs (172 atoms): 3,094 to 6,171 s each on 4 vCPUs (AMD EPYC, Intel Xeon).", "r²SCAN relaxation, 128 runs (172 atoms): 133 to 1,219 s each on 16 vCPUs (AMD EPYC, Intel Xeon).", "HSE06 single point, 4 runs (172 atoms): 680 to 1,584 s each on 16 vCPUs (AMD EPYC, Intel Xeon)."]}